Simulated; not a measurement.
{"formula": "YIr3Si2", "space_group": "Imma", "property": "electric field gradients and quadrupole couplings", "method": {"name": "r²SCAN", "program": "dft", "known_error": "These runs use's own PAW data, which differ from the ground state's."}, "notes": ["The gradients are for atoms at rest. Vzz is the tensor's principal value of largest size. A coupling is the size of eQVzz/h, for the isotope's tabulated quadrupole moment Q (Stone, IAEA, INDC(NDS)-0833, 2021). A site's number counts its element's sites in the structure's order.", "Spin–orbit coupling is left out, which can move the gradients at and beside Ir. In our tests it moved some heavy elements' by next to nothing, and Bi's in Bi₂Se₃ by over half."], "caution": "Some of these results are doubtful; see the notes after them.", "values": {"sites": {"Y": {"Vzz_1e21_V_per_m2": 3.24, "asymmetry": 0.89}, "Ir1": {"Vzz_1e21_V_per_m2": 14.4, "asymmetry": 0.03, "Vzz_axis": "at 42° to its shortest bond (to Si)", "isotope": "191Ir", "quadrupole_coupling_size_MHz": 285, "highest_NQR_line_MHz": 142}, "Ir2": {"Vzz_1e21_V_per_m2": -3.55, "asymmetry": 0.9, "Vzz_axis": "along a", "isotope": "191Ir", "quadrupole_coupling_size_MHz": 70.1, "highest_NQR_line_MHz": 39.5}, "Si": {"Vzz_1e21_V_per_m2": -3.36, "asymmetry": 0.7}}}, "structure": {"cell": {"a": 7.168, "b": 9.634, "c": 5.549}, "sites": [["Y", "4e", 0, 0.25, 0.713], ["Ir", "4c", 0.25, 0.25, 0.25], ["Ir", "8f", 0.2824, 0, 0], ["Si", "8h", 0, 0.0788, 0.1975]], "relaxed_in": "r²SCAN", "starting_structure": "a guess, made by putting other elements into another crystal's structure, and relaxing or resizing it with learned potentials"}, "ground_state": {"method": "r²SCAN", "program": "dft", "energy_above_hull_meV_per_atom": 31, "magnetic_order": "none"}, "notes_on_the_results": {"notes": ["At Ir2, a coarser mesh of k-points changes the gradient by 6%.", "By Löwdin's projections in the DFT code, Ir1's d orbitals hold 8.14 electrons, and dxy + dx²−y² − (dxz + dyz)/2 − dz² is −0.09, with z along the axis of Vzz; Ir2's d orbitals hold 8.11 electrons, and dxy + dx²−y² − (dxz + dyz)/2 − dz² is −0.01, with z along the axis of Vzz. These counts move charge from anions to cations, so they compare only between sites with like neighbours, and to about 0.03 electron. A positive imbalance makes Vzz more positive, but uneven p orbitals, which aren't counted, often outweigh it.", "The gradient at Ir1 and Ir2 is less sure than the known error says.", "At Y and Si, a coarser mesh of k-points may change the gradient by up to a quarter, or by 0.04 × 10²¹ V/m² where it is small.", "Where the asymmetry is near 1, Vzz's sign and axis say little."]}, "run_times": {"this_property": ["r²SCAN single point with electric field gradients (12 atoms, 1,152 k-points): 3.3 min on 4 vCPUs (Intel Xeon).", "r²SCAN single point with electric field gradients on a coarser k-mesh as a check (12 atoms, 576 k-points): 41 s on 4 vCPUs (Intel Xeon).", "r²SCAN single point (12 atoms, 576 k-points): 12 s on 16 vCPUs (AMD EPYC).", "Together these used 19 vCPU-minutes."]}}